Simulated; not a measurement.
{"formula": "K5ThF9", "space_group": "Cmc2_1", "property": "second-order optical susceptibility", "method": {"name": "r²SCAN perturbation theory to third order, for the electrons at low frequency with the ions held", "program": "The DFT code, with our own scripts for the figures over directions", "known_error": "In our tests on 17 crystals with gaps over 1.5 eV in r²SCAN, a main entry was typically 15% from the one measured with infrared light and at worst 3 times it, in NaNO₂, and small entries were far rougher."}, "notes": ["The response has local fields but no excitons, and keeps r²SCAN's own gap, which is about 6.9 eV on its k-mesh, though a mesh can miss the band edges.", "d is half of χ⁽²⁾, in Voigt's notation with x, y and z along a, b and c. Symmetry, and Kleinman's at low frequency, gives the entries that aren't listed, and all change sign in the inverted crystal.", "A powder's d is Kurtz and Perry's root mean square over orientations, which ignores phase matching. The largest d is a size, without its sign.", "Miller's ratio is the powder's d over the cube of the mean linear susceptibility.", "The tests that give the known error had no compound of Th.", "The values leave out spin–orbit coupling.", "The remaining notes are on the crystal's structure and ground state.", "The gap of a halide in r²SCAN is typically 25 to 35% too narrow, by our tests."], "structure": {"cell": {"a": 7.865, "b": 12.745, "c": 10.553}, "sites": [["K", "4a", 0, 0.0779, 0], ["K", "8b", 0.2406, 0.1398, 0.3432], ["K", "8b", 0.2487, 0.3979, 0.1895], ["Th", "4a", 0, 0.338, 0.5421], ["F", "4a", 0, 0.0204, 0.2503], ["F", "4a", 0, 0.1495, 0.5143], ["F", "4a", 0, 0.2503, 0.7439], ["F", "4a", 0, 0.3021, 0.3279], ["F", "4a", 0, 0.4576, 0.7064], ["F", "8b", 0.1833, 0.4713, 0.4739], ["F", "8b", 0.2246, 0.2222, 0.0609]], "relaxed_in": "r²SCAN", "starting_structure": "a measured one from the Crystallography Open Database"}, "values": {"powder_d_pm_per_V": 0.06, "largest_d_with_pump_and_harmonic_polarised_alike_pm_per_V": 0.11, "light_polarised_for_that_d": "along c", "d_pm_per_V": {"d33": 0.11, "d31": -0.06, "d32": -0.04}, "refractive_indices_for_light_polarised": {"along a": 1.436, "along b": 1.442, "along c": 1.428}, "miller_ratio_pm_per_V": 0.05}, "measured": ["Measured on K5ThF9 (phase not stated): refractive index 1.403 (at 589 nm, middle principal value).", "Measured on K5ThF9 (phase not stated): refractive index 1.397 (at 589 nm, least principal value)."], "ground_state": {"method": "r²SCAN", "program": "dft", "energy_above_hull_meV_per_atom": 3, "magnetic_order": "none"}, "run_times": {"this_property": ["r²SCAN DFPT Raman tensors and χ⁽²⁾ with their ground state (30 atoms, 18 k-points, further k-points of its own for the field's response): 28 s on 16 vCPUs (AMD EPYC)."]}}